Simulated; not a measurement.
{"formula": "Zr2Te3", "space_group": "C2/m", "property": "electric field gradients and quadrupole couplings", "method": {"name": "r²SCAN+rVV10", "program": "dft", "known_error": "In our tests on 74 crystals, 83 quadrupole couplings of various elements lay typically 10% from the measured ones, and within 25% four times in five, though small ones can be far off."}, "notes": ["The gradients are for atoms at rest. Vzz is the tensor's principal value of largest size. A coupling is the size of eQVzz/h, for the isotope's tabulated quadrupole moment Q (Stone, IAEA, INDC(NDS)-0833, 2021). A site's number counts its element's sites in the structure's order.", "Spin–orbit coupling is left out, which can move the gradients at and beside Te. In our tests it moved some heavy elements' by next to nothing, and Bi's in Bi₂Se₃ by over half."], "caution": "Some of these results are doubtful; see the notes after them.", "structure": {"cell": {"a": 6.95, "b": 12.019, "c": 7.127, "beta": 109.07}, "sites": [["Zr", "2a", 0, 0, 0], ["Zr", "2d", 0, 0.5, 0.5], ["Zr", "4g", 0, 0.334, 0], ["Te", "4i", 0.2344, 0, 0.7376], ["Te", "8j", 0.2493, 0.1722, 0.2649]], "relaxed_in": "r²SCAN+rVV10", "starting_structure": "a calculated one from the Open Quantum Materials Database"}, "values": {"sites": {"Zr1": {"Vzz_1e21_V_per_m2": 3.62, "asymmetry": 0.48, "Vzz_axis": "along a", "isotope": "91Zr", "quadrupole_coupling_size_MHz": 15.4, "highest_NQR_line_MHz": 4.44}, "Zr2": {"Vzz_1e21_V_per_m2": 3.47, "asymmetry": 0.35, "Vzz_axis": "at 60° to its shortest bond (to Te)", "isotope": "91Zr", "quadrupole_coupling_size_MHz": 14.8, "highest_NQR_line_MHz": 4.33}, "Zr3": {"Vzz_1e21_V_per_m2": -2.81, "asymmetry": 0.75, "Vzz_axis": "at 51° to its shortest bond (to Te)", "isotope": "91Zr", "quadrupole_coupling_size_MHz": 12.0, "highest_NQR_line_MHz": 3.3}, "Te1": {"Vzz_1e21_V_per_m2": 1.19, "asymmetry": 0.02}, "Te2": {"Vzz_1e21_V_per_m2": -1.74, "asymmetry": 0.51}}}, "ground_state": {"method": "r²SCAN+rVV10", "program": "dft", "energy_above_hull_meV_per_atom": 45, "magnetic_order": "none"}, "notes_on_the_results": {"notes": ["At Te1 and Te2, a coarser mesh of k-points may change the gradient by up to a quarter, or by 0.04 × 10²¹ V/m² where it is small.", "The remaining notes are on the crystal's structure and ground state.", "Another structure of this formula, one from the Materials Project in space group R-3, lies 43 meV per atom below the crystal."]}, "run_times": {"this_property": ["r²SCAN+rVV10 single point with electric field gradients, 2 runs (10 atoms): 28 s (9×9×9 k-mesh) and 42 s (1,584 k-points) on 16 vCPUs (AMD EPYC)."]}}